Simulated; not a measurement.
{"formula": "NH6PO4", "space_group": "I-42d", "property": "electric field gradients and quadrupole couplings", "method": {"name": "r²SCAN", "program": "dft", "known_error": "In our tests on 74 crystals, 83 quadrupole couplings of various elements lay typically 10% from the measured ones, and within 25% four times in five, though small ones can be far off."}, "notes": ["The gradients are for atoms at rest. Vzz is the tensor's principal value of largest size. A coupling is the size of eQVzz/h, for the isotope's tabulated quadrupole moment Q (Stone, IAEA, INDC(NDS)-0833, 2021). A site's number counts its element's sites in the structure's order.", "Our tests had no ²H, and no ¹⁴N in a molecule. Where water or a CH₃, NH₃ or NH₄ group turns, a measured coupling is an average, and can be far smaller.", "The remaining notes are on the crystal's structure and ground state.", "The gap in r²SCAN is typically 20 to 30% too narrow, by our tests."], "values": {"sites": {"N": {"Vzz_1e21_V_per_m2": -0.142, "asymmetry": 0.0, "Vzz_axis": "along c", "isotope": "14N", "quadrupole_coupling_size_MHz": 0.07, "highest_NQR_line_MHz": 0.053}, "H1": {"Vzz_1e21_V_per_m2": 0.5, "asymmetry": 0.24, "isotope": "2H", "quadrupole_coupling_size_MHz": 0.034, "highest_NQR_line_MHz": 0.028}, "H2": {"Vzz_1e21_V_per_m2": 2.82, "asymmetry": 0.03, "isotope": "2H", "quadrupole_coupling_size_MHz": 0.195, "highest_NQR_line_MHz": 0.148}, "P": {"Vzz_1e21_V_per_m2": 0.73, "asymmetry": 0.0}, "O": {"Vzz_1e21_V_per_m2": 9.16, "asymmetry": 0.56, "isotope": "17O", "quadrupole_coupling_size_MHz": 5.67, "highest_NQR_line_MHz": 1.61}}}, "structure": {"cell": {"a": 7.371, "c": 7.633}, "sites": [["N", "4a", 0, 0, 0], ["H", "8d", 0.3551, 0.25, 0.125], ["H", "16e", 0.0185, 0.6136, 0.3264], ["P", "4b", 0, 0, 0.5], ["O", "16e", 0.0881, 0.6493, 0.8632]], "relaxed_in": "r²SCAN", "starting_structure": "a calculated one from the Materials Project"}, "ground_state": {"method": "r²SCAN", "program": "dft", "energy_above_hull_meV_per_atom": 6, "magnetic_order": "none"}, "notes_on_the_results": {"notes": ["By Löwdin's projections, N's p orbital along the axis of Vzz holds 1.42 electrons, and the two across it 1.41 each on average. These counts move charge from anions to cations, so they compare only between sites with like neighbours, and to about 0.03 electron. In our tests an imbalance of under 0.2 electron followed the gradient poorly.", "The remaining notes are on the crystal's structure and ground state.", "The crystal lies 6 meV per atom above another structure of this formula, one from the Materials Project in space group Fdd2, made of separate H₂PO₄ and NH₄ groups."]}, "run_times": {"this_property": ["r²SCAN single point with electric field gradients (24 atoms, 192 k-points): 12 s on 4 vCPUs (AMD EPYC).", "r²SCAN single point (24 atoms, 192 k-points): 16 s on 4 vCPUs (AMD EPYC).", "Together these used 1.9 vCPU-minutes."]}}